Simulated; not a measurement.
{"formula": "AgIrS2", "space_group": "R-3m", "property": "electric field gradients and quadrupole couplings", "method": {"name": "r²SCAN", "program": "dft", "known_error": "These runs use's own PAW data, which differ from the ground state's."}, "notes": ["The gradients are for atoms at rest. Vzz is the tensor's principal value of largest size. A coupling is the size of eQVzz/h, for the isotope's tabulated quadrupole moment Q (Stone, IAEA, INDC(NDS)-0833, 2021).", "Spin–orbit coupling is left out, which can move the gradients at and beside Ir. In our tests it moved some heavy elements' by next to nothing, and Bi's in Bi₂Se₃ by over half.", "The remaining notes are on the crystal's structure and ground state.", "r²SCAN puts Cu's and Ag's filled d levels too high, so such a compound's gap is typically 0.6 to 1.1 eV too narrow, and can close."], "structure": {"cell": {"a": 3.571, "c": 21.307}, "sites": [["Ag", "3a", 0, 0, 0], ["Ir", "3b", 0, 0, 0.5], ["S", "6c", 0, 0, 0.1117]], "relaxed_in": "r²SCAN", "starting_structure": "a calculated one from the Alexandria database"}, "values": {"sites": {"Ag": {"Vzz_1e21_V_per_m2": -21.6, "asymmetry": 0.0}, "Ir": {"Vzz_1e21_V_per_m2": 13.8, "asymmetry": 0.0, "Vzz_axis": "along c", "isotope": "191Ir", "quadrupole_coupling_size_MHz": 273, "highest_NQR_line_MHz": 137}, "S": {"Vzz_1e21_V_per_m2": 0.48, "asymmetry": 0.0, "isotope": "33S", "quadrupole_coupling_size_MHz": 0.798, "highest_NQR_line_MHz": 0.399}}}, "ground_state": {"method": "r²SCAN", "program": "dft", "energy_above_hull_meV_per_atom": 0, "magnetic_order": "none"}, "notes_on_the_results": {"notes": ["By Löwdin's projections in the DFT code, Ir's d orbitals hold 7.85 electrons, and dxy + dx²−y² − (dxz + dyz)/2 − dz² is −0.02, with z along the axis of Vzz. These counts move charge from anions to cations, so they compare only between sites with like neighbours, and to about 0.03 electron. A positive imbalance makes Vzz more positive, but uneven p orbitals, which aren't counted, often outweigh it.", "The gradient at Ir is less sure than the known error says."]}, "run_times": {"this_property": ["r²SCAN single point with electric field gradients (4 atoms, 578 k-points): 14 s on 4 vCPUs (Intel Xeon).", "r²SCAN single point (4 atoms, 578 k-points): 5 s on 4 vCPUs (AMD EPYC).", "Together these used 76 vCPU-seconds."]}}